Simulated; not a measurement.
{"formula": "Ba8ZrTi7O24", "space_group": "I4mm", "property": "elastic stiffness", "method": {"name": "r²SCAN, from the stresses under small strains with the atoms relaxed, at 0 K", "program": "dft", "known_error": "In our tests of r²SCAN on semiconductors and insulators without moments, the bulk modulus was typically 6% from the measured one (167 crystals), and the shear modulus 4%, mostly too high (57)."}, "notes": ["The remaining notes are on the crystal's structure and ground state.", "The gap in r²SCAN is typically 20 to 30% too narrow, by our tests."], "caution": "Some of these results are doubtful; see the notes after them.", "structure": {"cell": {"a": 8.01, "c": 16.438}, "sites": [["Ba", "8c", 0.2455, 0.2455, 0], ["Ba", "8c", 0.2481, 0.2481, 0.2528], ["Zr", "2a", 0, 0, 0.6266], ["Ti", "2a", 0, 0, 0.1312], ["Ti", "2a", 0, 0, 0.3795], ["Ti", "2a", 0, 0, 0.8773], ["Ti", "4b", 0, 0.5, 0.1321], ["Ti", "4b", 0, 0.5, 0.381], ["O", "2a", 0, 0, 0.2433], ["O", "2a", 0, 0, 0.4918], ["O", "2a", 0, 0, 0.7503], ["O", "2a", 0, 0, 0.9914], ["O", "4b", 0, 0.5, 0.2431], ["O", "4b", 0, 0.5, 0.4911], ["O", "8d", 0.2487, 0, 0.1222], ["O", "8d", 0.2489, 0, 0.3712], ["O", "8d", 0.2512, 0, 0.8719], ["O", "8d", 0.2592, 0, 0.6199]], "relaxed_in": "r²SCAN", "starting_structure": "an ordered model of a disordered alloy, made by putting other elements into a structure from the Materials Project or the Crystallography Open Database and relaxing it with the learned potential PET-OMat"}, "values": {"bulk_modulus_GPa": null, "shear_modulus_GPa": null, "young_modulus_GPa": null, "poisson_ratio": null, "elastically_stable": null, "elastic_constants_GPa": null, "density_g_per_cm3": 6.01}, "ground_state": {"method": "r²SCAN", "program": "dft", "energy_above_hull_meV_per_atom": 5, "magnetic_order": "none"}, "notes_on_the_results": {"notes": ["Two cells with opposite strains lie on average 1.62 meV per atom lower than they would if their stress were linear in the strain, so the stresses give no reliable elastic constants. That happens where the structure is a shallow saddle at 0 K, so that a small strain of either sign tips its atoms off their places.", "A linear fit to the stresses all the same gives, in GPa, C₁₁ = 294, C₁₂ = 106, C₁₃ = 89.5, C₃₃ = 135, C₄₄ = 83.1, C₆₆ = 123 (atoms relaxed under strains of about 1%, x along a and y in the plane of a and b). Hill's mean of those gives a bulk modulus of 133 GPa and a shear modulus of 81.6 GPa. These numbers may be far off, and don't count as results."]}, "run_times": {"this_property": ["r²SCAN relaxation in a fixed cell for the elastic constants, 5 runs (40 atoms, 36 k-points): from 14 s (1 step) to 81 s (7 steps) on 16 vCPUs (AMD EPYC), summing to 4.7 min."]}}